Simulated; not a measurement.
{"series": "A molecule breaks one of a surface atom's bonds (the etchant: HF; the proton's relay: NH₃; the surface: α-cristobalite SiO₂(101) with 4.9 F per nm²; the site: 1; the atom's end groups at first: F; the kind of bond: one to the solid; the earlier steps' gas: HF)", "what_changes": "the number of earlier steps on that atom", "about": "These values are gathered from the members' own records, and the series may have further members that aren't given here. A pair of members is compared in the methods that have both. The methods disagree on it if two put it in opposite orders, each by more than any stated margin, and it's otherwise too close to tell if one is within that margin. Signs are counted likewise. A percentage is null where the mean size is within the margin. Agreement between methods doesn't show that they're right.", "quantities": [{"quantity": "the adsorption energy, in eV", "methods_and_checks": ["Plane-wave PAW DFT on slabs in VASP 6.6.1, with no zero-point terms. A learned potential proposed the structures, r²SCAN+rVV10 converged them, and any other method is a single point on those. Where 17 saddles from the same search were set against experiments, mostly for small molecules on silicon and metals, r²SCAN+rVV10's energy from the gas was off by 0.38 eV on average (70% of their mean size), and too low in 16. Against seven measured activation energies of eliminations from silanes, halodisilanes and germanes in the gas, r²SCAN+rVV10 with zero-point terms was off by 0.18 eV on average (8%), and missed our mark on the changes between like reactions (0.28 eV off, or about 100% of their mean size). On those molecules ωB97M-V (7%) and CCSD(T) (5%) met our marks. The highest step of one atom's removal didn't predict the measured activation energies of eight whole etches of Si and SiO₂, and missed our mark. Three of those, all by halogens or their atoms, had a stage for which no path to a stable product was found, and the other five were off by 0.8 eV on average (about 80%). These checks, and any counts of repeated searches, are from calculations in our DFT code, another code. The quickest 26 of 28 steps that were searched afresh in both codes had the same sort of outcome, though in one a search found only a part of the path. Their r²SCAN+rVV10 barriers and other energies differed by a mean 0.018 eV (under 2%), and by at most 0.05 eV but for two reaction energies (0.13 and 0.28 eV), whose searches probably found different products. The other 2 weren't compared. RPBE has no dispersion term, so can put a state that dispersion binds, as it does a large adsorbed molecule, far too high. The methods' agreement is therefore also counted without it. A value “on a cluster” is a hybrid's on the slab, corrected to the named method on a cluster that is cut from it, and so isn't independent of that hybrid's."], "members": [{"member": "0, (*O)₃SiF, bond to *O (a back bond)", "note": "Its own record lists a doubt. Its path starts with one bond already parted, for which no saddle was located.", "r²SCAN+rVV10": -1.16, "CCSD(T) on a cluster": -0.9, "HSE06-D3(BJ)": -1.01, "rev-vdW-DF2": -1.05, "RPBE": -0.5, "ωB97M-V on a cluster": -0.96}, {"member": "1, (*O)₂SiF₂, bond to *O (a back bond)", "note": "Its own record lists a doubt. Its path starts with one bond already parted, for which no saddle was located.", "r²SCAN+rVV10": -1.1, "CCSD(T) on a cluster": -0.89, "HSE06-D3(BJ)": -1.0, "rev-vdW-DF2": -1.01, "RPBE": -0.52, "ωB97M-V on a cluster": -0.97}], "agreement": {"margin": 0.03, "all methods but CCSD(T) on a cluster and RPBE and ωB97M-V on a cluster": {"on_each_member's_sign": {"agree": 2, "disagree": 0}, "on_each_pair's_order": {"agree": 0, "disagree": 0, "too_close_to_tell": 1}}, "all methods": {"on_each_member's_sign": {"agree": 2, "disagree": 0}, "on_each_pair's_order": {"agree": 0, "disagree": 0, "too_close_to_tell": 1}}, "HSE06-D3(BJ) against r²SCAN+rVV10": {"on_each_member's_sign": {"agree": 2, "disagree": 0}, "on_each_pair's_order": {"agree": 0, "disagree": 0, "too_close_to_tell": 1}, "mean_difference": 0.125, "mean_absolute_difference_as_percent_of_the_mean_size": 11.1, "mean_absolute_difference_in_changes_between_members_as_percent_of_their_mean_size": 83.3}, "rev-vdW-DF2 against r²SCAN+rVV10": {"on_each_member's_sign": {"agree": 2, "disagree": 0}, "on_each_pair's_order": {"agree": 1, "disagree": 0}, "mean_difference": 0.1, "mean_absolute_difference_as_percent_of_the_mean_size": 8.8, "mean_absolute_difference_in_changes_between_members_as_percent_of_their_mean_size": 33.3}, "CCSD(T) on a cluster against r²SCAN+rVV10": {"on_each_member's_sign": {"agree": 2, "disagree": 0}, "on_each_pair's_order": {"agree": 0, "disagree": 0, "too_close_to_tell": 1}, "mean_difference": 0.235, "mean_absolute_difference_as_percent_of_the_mean_size": 20.8, "mean_absolute_difference_in_changes_between_members_as_percent_of_their_mean_size": 83.3}, "RPBE against r²SCAN+rVV10": {"on_each_member's_sign": {"agree": 2, "disagree": 0}, "on_each_pair's_order": {"agree": 0, "disagree": 0, "too_close_to_tell": 1}, "mean_difference": 0.62, "mean_absolute_difference_as_percent_of_the_mean_size": 54.9, "mean_absolute_difference_in_changes_between_members_as_percent_of_their_mean_size": 133.3}, "ωB97M-V on a cluster against r²SCAN+rVV10": {"on_each_member's_sign": {"agree": 2, "disagree": 0}, "on_each_pair's_order": {"agree": 0, "disagree": 0, "too_close_to_tell": 1}, "mean_difference": 0.165, "mean_absolute_difference_as_percent_of_the_mean_size": 14.6, "mean_absolute_difference_in_changes_between_members_as_percent_of_their_mean_size": 116.7}}}, {"quantity": "the reaction energy, in eV", "methods_and_checks": ["Plane-wave PAW DFT on slabs in VASP 6.6.1, with no zero-point terms. A learned potential proposed the structures, r²SCAN+rVV10 converged them, and any other method is a single point on those. Where 17 saddles from the same search were set against experiments, mostly for small molecules on silicon and metals, r²SCAN+rVV10's energy from the gas was off by 0.38 eV on average (70% of their mean size), and too low in 16. Against seven measured activation energies of eliminations from silanes, halodisilanes and germanes in the gas, r²SCAN+rVV10 with zero-point terms was off by 0.18 eV on average (8%), and missed our mark on the changes between like reactions (0.28 eV off, or about 100% of their mean size). On those molecules ωB97M-V (7%) and CCSD(T) (5%) met our marks. The highest step of one atom's removal didn't predict the measured activation energies of eight whole etches of Si and SiO₂, and missed our mark. Three of those, all by halogens or their atoms, had a stage for which no path to a stable product was found, and the other five were off by 0.8 eV on average (about 80%). These checks, and any counts of repeated searches, are from calculations in our DFT code, another code. The quickest 26 of 28 steps that were searched afresh in both codes had the same sort of outcome, though in one a search found only a part of the path. Their r²SCAN+rVV10 barriers and other energies differed by a mean 0.018 eV (under 2%), and by at most 0.05 eV but for two reaction energies (0.13 and 0.28 eV), whose searches probably found different products. The other 2 weren't compared. RPBE has no dispersion term, so can put a state that dispersion binds, as it does a large adsorbed molecule, far too high. The methods' agreement is therefore also counted without it. A value “on a cluster” is a hybrid's on the slab, corrected to the named method on a cluster that is cut from it, and so isn't independent of that hybrid's."], "members": [{"member": "0, (*O)₃SiF, bond to *O (a back bond)", "note": "Its own record lists a doubt.", "r²SCAN+rVV10": -0.41, "CCSD(T) on a cluster": -0.25, "HSE06-D3(BJ)": -0.26, "rev-vdW-DF2": -0.3, "RPBE": -0.03, "ωB97M-V on a cluster": -0.3}, {"member": "1, (*O)₂SiF₂, bond to *O (a back bond)", "note": "Its own record lists a doubt. It's to the lowest product found, which is at another bond or site than the path. The path's own is -0.40 eV in r²SCAN+rVV10.", "r²SCAN+rVV10": -0.52, "HSE06-D3(BJ)": -0.4, "rev-vdW-DF2": -0.46, "RPBE": -0.3}, {"member": "2, (*O)SiF₃, bond to *O (a back bond)", "note": "Its own record lists a doubt.", "r²SCAN+rVV10": -0.18, "CCSD(T) on a cluster": -0.17, "HSE06-D3(BJ)": -0.16, "rev-vdW-DF2": -0.19, "RPBE": -0.54, "ωB97M-V on a cluster": -0.18}], "agreement": {"margin": 0.03, "all methods but CCSD(T) on a cluster and RPBE and ωB97M-V on a cluster": {"on_each_member's_sign": {"agree": 3, "disagree": 0}, "on_each_pair's_order": {"agree": 3, "disagree": 0}}, "all methods": {"on_each_member's_sign": {"agree": 2, "disagree": 0, "too_close_to_tell": 1}, "on_each_pair's_order": {"agree": 1, "disagree": 2}}, "HSE06-D3(BJ) against r²SCAN+rVV10": {"on_each_member's_sign": {"agree": 3, "disagree": 0}, "on_each_pair's_order": {"agree": 3, "disagree": 0}, "mean_difference": 0.0967, "mean_absolute_difference_as_percent_of_the_mean_size": 26.1, "mean_absolute_difference_in_changes_between_members_as_percent_of_their_mean_size": 38.2}, "rev-vdW-DF2 against r²SCAN+rVV10": {"on_each_member's_sign": {"agree": 3, "disagree": 0}, "on_each_pair's_order": {"agree": 3, "disagree": 0}, "mean_difference": 0.0533, "mean_absolute_difference_as_percent_of_the_mean_size": 16.2, "mean_absolute_difference_in_changes_between_members_as_percent_of_their_mean_size": 35.3}, "RPBE against r²SCAN+rVV10": {"on_each_member's_sign": {"agree": 2, "disagree": 0, "too_close_to_tell": 1}, "on_each_pair's_order": {"agree": 1, "disagree": 2}, "mean_difference": 0.08, "mean_absolute_difference_as_percent_of_the_mean_size": 86.5, "mean_absolute_difference_in_changes_between_members_as_percent_of_their_mean_size": 217.6}, "CCSD(T) on a cluster against r²SCAN+rVV10": {"on_each_member's_sign": {"agree": 2, "disagree": 0}, "on_each_pair's_order": {"agree": 1, "disagree": 0}, "mean_difference": 0.085, "mean_absolute_difference_as_percent_of_the_mean_size": 28.8, "mean_absolute_difference_in_changes_between_members_as_percent_of_their_mean_size": 65.2}, "ωB97M-V on a cluster against r²SCAN+rVV10": {"on_each_member's_sign": {"agree": 2, "disagree": 0}, "on_each_pair's_order": {"agree": 1, "disagree": 0}, "mean_difference": 0.055, "mean_absolute_difference_as_percent_of_the_mean_size": 18.6, "mean_absolute_difference_in_changes_between_members_as_percent_of_their_mean_size": 47.8}}}]}